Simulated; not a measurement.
{"formula": "KAs4O6(N3)", "space_group": "P6/mmm", "property": "relaxed structure and formation energy", "method": {"name": "r²SCAN", "program": "dft", "known_error": "On oxides and halides in our tests, it missed measured formation enthalpies by 0.07 eV per atom and volumes by 1% on average. Its competing phases and elements may have used any of our builds. Put on one zero, their energies agreed within 0.13 meV per atom in nine of ten, but about one magnetic run in fifty ended in another state."}, "notes": ["A learned potential took the relaxation's first steps, and DFT finished it. No distortion of lower symmetry was looked for, except any that an order of spins or orbitals brings, so the crystal may be unstable against one.", "The hull is built from a list of measured and predicted phases of these elements, in the same method. Most of those were relaxed by a learned potential and then loosely by DFT, which in a few left the potential's cell as it was.", "A label such as N1 counts that element's sites, in the structure's order.", "The formation energy is relative to bcc K, black As (not its usual form), O₂ molecules and N₂ molecules.", "Our list of phases has no other structure of this formula, so none was compared.", "r²SCAN makes azides too stable beside N₂. In our tests without dispersion, 11 metal azides all came out below their measured formation enthalpies (Gray and Waddington, 1956, Proc. R. Soc. Lond. A 235, 106), by 0.5 to 1.1 eV for each N₃ group. So an azide can seem stable though the real one would release energy by giving off N₂.", "The gap in r²SCAN is typically 20 to 30% too narrow, by our tests."], "structure": {"cell": {"a": 5.237, "c": 9.551}, "sites": [["K", "1a", 0, 0, 0], ["As", "4h", "1/3", "2/3", 0.2714], ["O", "6i", 0.5, 0, 0.1698], ["N", "1b", 0, 0, 0.5], ["N", "2e", 0, 0, 0.3767]], "relaxed_in": "r²SCAN", "before_relaxation": {"source": "a measured one from the Crystallography Open Database", "space_group": "P6/mmm", "cell": {"a": 5.246, "c": 9.535}, "sites": [["K", "1a", 0, 0, 0], ["As", "4h", "1/3", "2/3", 0.2718], ["O", "6i", 0.5, 0, 0.1704], ["N", "1b", 0, 0, 0.5], ["N", "2e", 0, 0, 0.379]]}}, "values": {"formation_energy_eV_per_atom": -0.984, "energy_above_hull_meV_per_atom": 99, "cohesive_energy_eV_per_atom": 4.11, "band_gap_eV": 3.36, "gap_is_direct": false, "least_direct_gap_eV": 3.7, "density_g_per_cm3": 3.49, "volume_Å3_per_atom": 16.2, "magnetic_order": "none", "dimensions_of_bonding": 3, "is_polar": false, "nearest_neighbours_Å": {"N–N": 1.18, "As–O": 1.8, "K–O": 3.08}, "neighbours": {"K": "12 O at 3.08 Å and 2 N at 3.60 Å", "As": "3 O at 1.80 Å [AsO₃ trigonal pyramid]", "O": "2 As at 1.80 Å (115° apart) and 2 K at 3.08 Å", "N1": "2 N at 1.18 Å (180° apart)", "N2": "1 N at 1.18 Å and 1 K at 3.60 Å"}, "shortest_distances_of_other_pairs_Å": {"K–As": 3.98}, "lowest_mixture_of_other_formulas": [{"formula": "As2O3", "space_group": "P2_1/c", "share_of_atoms": 0.476, "formation_energy_eV_per_atom": -1.265, "structure_is_from": "the Materials Project"}, {"formula": "KAsO2", "space_group": "Pbcm", "share_of_atoms": 0.286, "formation_energy_eV_per_atom": -1.669, "structure_is_from": "the Materials Project"}, {"formula": "N2", "space_group": "Pa-3", "share_of_atoms": 0.214, "formation_energy_eV_per_atom": -0.016, "structure_is_from": "the Materials Project"}, {"formula": "As", "share_of_atoms": 0.024}], "energy_above_that_mixture_meV_per_atom": 99}, "measured": ["Measured at 25 K: a = 5.246 Å and c = 9.535 Å (Dalton transactions, 2014; COD 7032249). The relaxed volume is 0.2% smaller. In the measured cell, the relaxed fractional coordinates put every atom within 0.03 Å of its measured place."], "notes_on_the_results": {"notes": ["Through its 3 O, As shares corners with 3 As (As–O–As 115°). That count leaves out K and N.", "The relaxed crystal is itself among the listed phases, and the Materials Project or the COD lists a sample in its space group.", "No moments survive from a start with parallel spins.", "The band gap is indirect, from M to Γ. The least direct gap lies at M."]}, "run_times": {"relaxation_and_ground_state": ["r²SCAN single point (14 atoms, 75 k-points, spin-polarised): 13 s on 4 vCPUs (AMD EPYC).", "r²SCAN relaxation (14 atoms, 75 k-points, 7 steps): 16 s on 4 vCPUs (AMD EPYC).", "r²SCAN relaxation (14 atoms, 196 k-points, 2 steps): 9 s on 16 vCPUs (AMD EPYC).", "r²SCAN single point with band energies, 2 runs (14 atoms, 75 k-points): 8 s (bands at 8 k-points) and 15 s (bands at 49 k-points) on 4 vCPUs (AMD EPYC).", "Together these used 5.9 vCPU-minutes."]}}